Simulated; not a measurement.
{"formula": "BiZnInS4", "space_group": "Imma", "property": "effective masses", "method": {"name": "r²SCAN without spin–orbit coupling or phonons, as the bare bands' conductivity masses, averaged over each edge's carriers at 300 K", "program": "The DFT code and BoltzTraP2 26.3.1", "known_error": "In our tests against HSE06 with spin–orbit coupling, r²SCAN's mean masses were 8% off for the electrons of 12 semiconductors and 13% off for the holes of nine, which were mostly too light."}, "notes": ["A carrier's mass is the harmonic mean over directions.", "The distance to the next band is the least at one k-point, among the states within 0.1 eV of the edge.", "Spin–orbit coupling on its heavy atoms can change the masses markedly.", "Coordinates of k are in the reciprocal axes of the conventional cell."], "caution": "The crystal's structure or ground state is in some doubt; see the notes after the results.", "values": {"electron_mass_mₑ": 0.24, "electron_masses_by_direction_mₑ": {"along a": 0.18, "along b": 0.25, "along c": 0.33}, "electron_density_of_states_mass_mₑ": 0.24, "effective_density_of_conduction_states_at_300_K_per_cm3": 3e+18, "conduction_bottom_at": "Γ", "distance_to_the_next_conduction_band_eV": 0.34, "hole_mass_mₑ": 0.91, "hole_masses_by_direction_mₑ": {"along c": 0.88, "along b": 0.88, "along a": 0.97}, "hole_density_of_states_mass_mₑ": 2.1, "effective_density_of_valence_states_at_300_K_per_cm3": 7.4e+19, "valence_top_at": "zone-boundary point k = (0, 0, 1)", "distance_to_the_next_valence_band_eV": 0.04}, "structure": {"cell": {"a": 7.667, "b": 7.771, "c": 10.941}, "sites": [["Bi", "4c", 0.25, 0.25, 0.25], ["Zn", "4e", 0, 0.25, 0.6277], ["In", "4a", 0, 0, 0], ["S", "8h", 0, 0.0084, 0.7586], ["S", "8i", 0.2382, 0.25, 0.9949]], "relaxed_in": "r²SCAN", "starting_structure": "a calculated one from the Alexandria database"}, "ground_state": {"method": "r²SCAN", "program": "dft", "energy_above_hull_meV_per_atom": 71, "magnetic_order": "none"}, "notes_on_the_results": {"notes": ["The remaining notes are on the crystal's structure and ground state.", "Spin–orbit coupling narrows the gap in r²SCAN little, if at all. In our tests on such compounds of Pb, Bi or Po, that gap was typically 20 to 30% narrower than HSE06's, which may itself be too wide."]}, "run_times": {"this_property": ["r²SCAN single point with band energies, 6 runs (14 atoms, 72 k-points): from 9 s (bands at 38 k-points) to 24 s (bands at 254 k-points) on 16 vCPUs (AMD EPYC), summing to 1.9 min.", "BoltzTraP2, band interpolation and Boltzmann transport (14 atoms, 5 bands, 742 irreducible k-points): 17 s on 4 vCPUs (AMD EPYC).", "Together these used 31 vCPU-minutes."]}}